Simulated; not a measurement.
{"formula": "Ca2TiVO6", "space_group": "C2/m", "property": "refractive index and optical absorption", "method": {"name": "r²SCAN+U by independent particles, moved to HSE06's gap, without excitons, local fields, phonons or spin–orbit coupling", "program": "dft", "known_error": "We have no test on magnets, and in our tests on 54 other crystals with direct gaps over 1.2 eV, it missed the refractive index measured below the gap by 3% on average."}, "notes": ["HSE06 can hold up moments and open a false gap in a compound that is really a metal, as many with one d electron or a mixed valence are.", "The onsets share the error of HSE06's gap. In our tests on seven magnetic oxides of Ti or V, HSE06's gap was 0.9 to 2.2 eV wider than the measured one.", "The remaining notes are on the crystal's structure and ground state.", "r²SCAN+U can choose the wrong magnetic order, or give one to a crystal that really has none.", "A U can give moments to a compound with one d electron that really has none, as it does the metal SrVO₃, and VO₂, whose ions really pair."], "caution": "Some of these results are doubtful; see the notes after them.", "values": {"refractive_index_at_long_wavelengths": 2.27, "electronic_permittivity": 5.14, "refractive_index_at_589_nm": 2.39, "refractive_index_at_589_nm_by_polarisation": {"at 38° from b": 2.35, "at 44° from c": 2.37, "at 12° from a": 2.43}, "birefringence_at_long_wavelengths": 0.071, "birefringence_at_589_nm": 0.083, "abbe_number": null, "onset_of_direct_absorption_at_1_per_μm_eV": 2.4, "onset_above_band_gap_eV": 0.24, "onset_of_direct_absorption_at_10_per_μm_eV": 3.93, "direct_absorption_at_589_nm_per_μm": 0, "efficiency_of_an_ideal_solar_cell_0.5_μm_thick_by_direct_absorption_percent": 10.3}, "structure": {"cell": {"a": 9.222, "b": 5.422, "c": 5.431, "beta": 125.8}, "sites": [["Ca", "4i", 0.2499, 0, 0.7628], ["Ti", "2a", 0, 0, 0], ["V", "2d", 0, 0.5, 0.5], ["O", "4i", 0.2576, 0, 0.3388], ["O", "8j", 0.0447, 0.2493, 0.7963]], "relaxed_in": "r²SCAN+U (U = 1.4 eV on Ti and 1 eV on V)", "starting_structure": "a calculated one from the Alexandria database"}, "ground_state": {"method": "r²SCAN+U", "program": "dft", "energy_above_hull_meV_per_atom": 17, "magnetic_order": "antiferromagnetic"}, "notes_on_the_results": {"notes": ["Every transition is moved up by 1.40 eV, which makes the least direct gap 2.18 eV, as in HSE06. The band gap in HSE06 is 2.16 eV, and without phonons nothing is absorbed between the two.", "The transition across r²SCAN+U's least direct gap is forbidden or nearly so: its Kane energy 2|p|²/m is under 0.01 eV. The first transition at that point whose mean Kane energy is 1 eV or more lies 1.70 eV higher.", "Some polarisation reaches 1 per μm at 2.31 eV, and each has done so by 3.43 eV. But they don't all reach it at once until 3.73 eV.", "Up to 9 eV, the mean ε₂, smoothed by 0.1 eV, has peaks of 0.23 at 2.6 eV, 4.4 at 4.9 eV and 7.1 at 6.1 eV.", "The mean index rises by 0.0772 from 656 to 486 nm, for an Abbe number of 18.0, which doesn't count, since the crystal absorbs at or near those wavelengths.", "Sunlight (AM1.5G) offers 11.4 mA/cm² above the band gap of 2.16 eV, of which a film 500 nm thick on a mirror, with no reflection at its front, absorbs 6.1. With only the radiative loss of a perfect absorber with that gap, a film's efficiency would be 10.3%. That is as uncertain as the absorption near the edge.", "The shift exceeds the gap that it corrects, so the strength of the absorption near the edge is uncertain. Where that absorption is strong, the index is uncertain too, even at long wavelengths. In a magnet one shift for all transitions is crude, and those within an ion's own shell, which colour many such crystals, are missing. Its magnetic order, with its orbitals, has less symmetry than the given structure, and so adds to any difference between polarisations. Domains, or warmth, would average that part out.", "The remaining notes are on the crystal's structure and ground state.", "Another structure of this formula, one from Alexandria in space group P2_1/c, lies 11 meV per atom below the crystal."]}, "run_times": {"this_property": ["HSE06 single point with band energies (20 atoms, 32 k-points, bands at 4 k-points, spin-polarised): 51 s on 16 vCPUs (AMD EPYC).", "r²SCAN+U single point with independent-particle optics (20 atoms, 192 k-points, 173 bands, k·p interpolation between the k-points, spin-polarised): 1.9 min on 16 vCPUs (AMD EPYC).", "r²SCAN+U single point with independent-particle optics (20 atoms, 192 k-points, 1 k-point for the optics, 65 empty bands, spin-polarised): 43 s on 16 vCPUs (AMD EPYC).", "Together these used 55 vCPU-minutes."]}}